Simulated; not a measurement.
{"formula": "NaHSeO4", "space_group": "P2_1/c", "property": "elastic stiffness", "method": {"name": "r²SCAN, from the stresses under strains of about 1% with the atoms relaxed, at 0 K", "program": "dft", "known_error": "In our tests of r²SCAN on semiconductors and insulators without moments, the bulk modulus was typically 6% from the measured one (167 crystals), and the shear modulus 4%, mostly too high (57)."}, "notes": ["The constants are the independent ones, in Voigt's notation, with x along a and y in the plane of a and b.", "The first three moduli are a polycrystal's, as Hill's means of Reuss's and Voigt's bounds, and they give the sound speeds and the Debye temperature. The hydrostatic bulk modulus is a single crystal's, in the limit of zero pressure. The minimum conductivity is Cahill's estimate of what vibrations alone would carry in the same solid fully disordered, at high temperature, and isn't the crystal's.", "An elastically stable crystal can still have unstable vibrations.", "The remaining notes are on the crystal's structure and ground state.", "The gap in r²SCAN is typically 20 to 30% too narrow, by our tests."], "structure": {"cell": {"a": 5.283, "b": 7.899, "c": 9.34, "beta": 111.83}, "sites": [["Na", "4e", -0.0028, 0.0019, 0.2954], ["H", "4e", 0.3731, 0.0366, 0.1317], ["Se", "4e", 0.4151, 0.7252, 0.5619], ["O", "4e", 0.2294, 0.6086, 0.0484], ["O", "4e", 0.2683, 0.2456, 0.8232], ["O", "4e", 0.2714, 0.5677, 0.6393], ["O", "4e", 0.3808, 0.6552, 0.3907]], "relaxed_in": "r²SCAN", "starting_structure": "a measured one from the Crystallography Open Database"}, "values": {"bulk_modulus_GPa": 28.3, "shear_modulus_GPa": 15.6, "young_modulus_GPa": 39.6, "poisson_ratio": 0.27, "elastically_stable": true, "elastic_constants_GPa": {"C11": 45.6, "C12": 22.4, "C13": 19.2, "C22": 41.6, "C23": 20.0, "C33": 44.8, "C44": 21.3, "C55": 14.9, "C66": 21.8, "C15": 0.4, "C25": 1.9, "C35": 1.8, "C46": 1.7}, "density_g_per_cm3": 3.07, "hydrostatic_bulk_modulus_GPa": 28.2, "bulk_modulus_bounds_GPa": [28.2, 28.4], "shear_modulus_bounds_GPa": [15.0, 16.3], "universal_anisotropy_index": 0.45, "bulk_over_shear_modulus": 1.81, "young_moduli_along_x_y_z_GPa": [31.5, 27.5, 33.0], "linear_compressibilities_along_x_y_z_per_TPa": [10.6, 12.6, 12.3], "longitudinal_sound_speed_km_per_s": 4.0, "transverse_sound_speed_km_per_s": 2.26, "mean_sound_speed_km_per_s": 2.51, "debye_temperature_K": 319, "minimum_lattice_thermal_conductivity_W_per_m_K": 0.86}, "ground_state": {"method": "r²SCAN", "program": "dft", "energy_above_hull_meV_per_atom": 0, "magnetic_order": "none"}, "run_times": {"this_property": ["r²SCAN relaxation in a fixed cell for the elastic constants, 9 runs (28 atoms, 54 k-points): from 12 s (2 steps) to 40 s (6 steps) on 16 vCPUs (AMD EPYC), summing to 3.7 min."]}}